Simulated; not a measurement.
{"formula": "La3YGa4", "space_group": "P4/mmm", "property": "plasma frequency and Fermi velocity", "method": {"name": "r²SCAN", "program": "The DFT code and BoltzTraP2 26.3.1", "known_error": "In our tests on 28 metals, its plasma frequencies missed the measured ones by 13% in the median and were mostly too high, most of all in the magnets Fe and FeSn, at 1.7 and 2.6 times the measured."}, "notes": ["BoltzTraP2 interpolated the bands from 266 irreducible k-points. The sums over the Fermi surface are at 300 K, without spin–orbit coupling. The plasma frequency is Drude's, unscreened. All electrons are taken to have one mean free path λ, which isn't calculated. Correlations that make electrons heavier are left out."], "values": {"plasma_frequency_eV": 3.37, "rms_fermi_velocity_1e5_m_per_s": 5.28, "resistivity_times_mean_free_path_1e-16_ohm_m2": 26.8, "lowest_plasma_frequency_eV": 2.63, "highest_plasma_frequency_eV": 3.69, "resistivity_times_mean_free_path_along_best_axis_1e-16_ohm_m2": 22.6, "resistivity_times_mean_free_path_along_worst_axis_1e-16_ohm_m2": 43.0}, "structure": {"cell": {"a": 3.707, "c": 14.997}, "sites": [["La", "1a", 0, 0, 0], ["La", "2g", 0, 0, 0.2575], ["Y", "1b", 0, 0, 0.5], ["Ga", "2h", 0.5, 0.5, 0.1292], ["Ga", "2h", 0.5, 0.5, 0.3916]], "relaxed_in": "r²SCAN", "starting_structure": "a calculated one from the Alexandria database"}, "ground_state": {"method": "r²SCAN", "program": "dft", "energy_above_hull_meV_per_atom": 75, "magnetic_order": "none"}, "notes_on_the_results": {"notes": ["The plasma frequency is 3.69 eV in the ab plane and 2.63 along c, with a root mean square of 3.37. On their own k-mesh, these sums have 0.40 states per eV and atom at the Fermi level.", "The resistivity times λ is 22.6 × 10⁻¹⁶ Ω m² in the ab plane and 43.0 along c, with a harmonic mean of 26.8."]}, "run_times": {"this_property": ["r²SCAN single point with band energies, 2 runs (8 atoms, 256 k-points): 17 s (bands at 56 k-points) and 21 s (bands at 110 k-points) on 4 vCPUs (AMD EPYC).", "r²SCAN single point with band energies, 3 runs (8 atoms, 256 k-points): from 12 s (bands at 266 k-points) to 14 s (bands at 320 k-points) on 16 vCPUs (AMD EPYC), summing to 39 s.", "BoltzTraP2, band interpolation and Boltzmann transport, 3 runs (8 atoms, 9 bands): from 7 s (56 irreducible k-points) to 8 s (266 irreducible k-points) on 4 vCPUs (AMD EPYC), summing to 23 s.", "Together these used 14 vCPU-minutes."]}}